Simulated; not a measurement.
{"formula": "SnVO4", "space_group": "I4_1md", "property": "refractive index and optical absorption", "method": {"name": "r²SCAN+U by independent particles, moved to HSE06's gap, without excitons, local fields, phonons or spin–orbit coupling", "program": "dft", "known_error": "We have no test on magnets, and in our tests on 54 other crystals with direct gaps over 1.2 eV, it missed the refractive index measured below the gap by 3% on average."}, "notes": ["The onsets share the error of HSE06's gap. In our tests on seven magnetic oxides of Ti or V, HSE06's gap was 0.9 to 2.2 eV wider than the measured one.", "The remaining notes are on the crystal's structure and ground state.", "r²SCAN+U can choose the wrong magnetic order, or give one to a crystal that really has none.", "A U can give moments to a compound with one d electron that really has none, as it does the metal SrVO₃, and VO₂, whose ions really pair."], "caution": "Some of these results are doubtful; see the notes after them.", "values": {"refractive_index_at_long_wavelengths": 2.26, "electronic_permittivity": 5.11, "refractive_index_at_589_nm": 2.37, "refractive_index_at_589_nm_by_polarisation": {"across c": 2.35, "along c": 2.4}, "birefringence_at_long_wavelengths": 0.063, "birefringence_at_589_nm": 0.059, "abbe_number": 14, "onset_of_direct_absorption_at_1_per_μm_eV": 2.98, "onset_above_band_gap_eV": 0.23, "onset_of_direct_absorption_at_10_per_μm_eV": 3.89, "direct_absorption_at_589_nm_per_μm": 0, "efficiency_of_an_ideal_solar_cell_0.5_μm_thick_by_direct_absorption_percent": 5.5}, "structure": {"cell": {"a": 6.512, "c": 6.206}, "sites": [["Sn", "4a", 0, 0, 0], ["V", "4a", 0, 0, 0.4977], ["O", "8b", 0, 0.1907, 0.2625], ["O", "8b", 0, 0.2028, 0.7421]], "relaxed_in": "r²SCAN+U (U = 1 eV on V)", "starting_structure": "a calculated one from the Alexandria database"}, "ground_state": {"method": "r²SCAN+U", "program": "dft", "energy_above_hull_meV_per_atom": 37, "magnetic_order": "antiferromagnetic"}, "notes_on_the_results": {"notes": ["Every transition is moved up by 1.52 eV, which makes the least direct gap 2.77 eV, as in HSE06. That is also its band gap, to within 0.02 eV.", "The transition across r²SCAN+U's least direct gap is forbidden or nearly so: its Kane energy 2|p|²/m is under 0.01 eV. No transition at that point up to 3.0 eV higher has a mean Kane energy of 1 eV.", "Some polarisation reaches 1 per μm at 2.77 eV, and at 3.01 eV all of them do, a spread of 0.24 eV. By axis, it is first reached at 2.79 eV across c and 3.00 eV along c.", "Up to 10 eV, the mean ε₂, smoothed, has peaks of 5.4 at 4.3 eV, 5.1 at 5.1 eV, 5.4 at 7.2 eV and 5.6 at 7.9 eV.", "Sunlight (AM1.5G) offers 3.5 mA/cm² above the band gap of 2.76 eV, of which a film 500 nm thick on a mirror, with no reflection at its front, absorbs 2.4. With only the radiative loss of a perfect absorber with that gap, a film's efficiency would be 5.5%. That is as uncertain as the absorption near the edge.", "The shift exceeds the gap that it corrects, so the strength of the absorption near the edge is uncertain. Where that absorption is strong, the index is uncertain too, even at long wavelengths. In a magnet one shift for all transitions is crude, and those within an ion's own shell, which colour many such crystals, are missing.", "The order of its spins splits polarisations that the given structure makes alike, so the spread of the onsets is unsure, and the birefringence may owe something to that order.", "The remaining notes are on the crystal's structure and ground state.", "Another structure of this formula, one from the Materials Project in space group Cmmm, lies 13 meV per atom below the crystal."]}, "run_times": {"this_property": ["HSE06 single point with band energies (24 atoms, 30 k-points, bands at 5 k-points, spin-polarised): 14 min on 16 vCPUs (Intel Xeon).", "r²SCAN+U single point with independent-particle optics, 2 runs (24 atoms, 180 k-points, spin-polarised): 55 s (1 k-point for the optics, 50 empty bands) and 25 min (82 empty bands) on 16 vCPUs.", "Together these used 11 vCPU-hours."]}}